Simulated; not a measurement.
{"formula": "Ba2Zn4GaAl3", "space_group": "P-4m2", "property": "optical response and colour of a metal", "method": {"name": "r²SCAN", "program": "dft", "known_error": "In our tests on 21 metals, its reflectance near 633 nm missed the measured one by 4 percentage points in the median, but by 19 to 28 in copper, TiN and AuAl₂, and in an earlier test by 38 in VN."}, "notes": ["The spectrum is that of independent particles, without local fields or spin–orbit coupling. The free electrons' damping isn't calculated, but taken as 0.1 eV. The transitions between bands are smeared by 0.1 eV, and their lifetimes, which would smooth peaks and dips, are left out.", "A reflectance is a flat surface's at normal incidence, and the colour is that of its mirror reflection in daylight. They and ε are means over polarisations. The film is free-standing and has that mean ε, and the sunlight is AM1.5G. The sphere is far smaller than the wavelength, and a value for a range is a mean over photon energy. The dip is the lowest clear local minimum from 390 to 750 nm, and its place is only rough.", "The lowest plasmon is taken as the first energy at which ε₁ rises through zero with an ε₂ under 2, or under 5 if that zero is sharp. The strongest peak of energy loss can lie far higher. Over 8 eV ε₁ often grazes zero, so the plasmon can be many eV wide, and another zero could have counted. Its energy hasn't been tested against measurement."], "values": {"unscreened_plasma_energy_of_free_electrons_eV": 5.24, "least_unscreened_plasma_energy_over_polarisations_eV": 4.53, "polarisation_of_plasmon_and_onset": "across c", "lowest_plasmon_eV": 11.21, "interband_onset_eV": null, "reflectance_percent": {"450 nm": 55, "550 nm": 54, "633 nm": 55, "650 nm": 55}, "permittivity_at_633_nm": {"ε1": -4.0, "ε2": 19}, "dip_in_reflectance": {"wavelength_nm": 500, "reflectance_percent": 52}, "interband_ε2": {"0.5 eV": 35, "0.75 eV": 24, "1 eV": 22, "1.25 eV": 21, "1.5 eV": 19, "2 eV": 18, "3 eV": 14, "5 eV": 4.7}, "plasmonic_quality_−ε1/ε2_at_633_nm": 0.21, "colour_CIELAB": {"L*": 78, "a*": 3, "b*": -1, "C*": 3}, "sunlight_absorbed_by_an_opaque_piece_percent": 39, "daylight_through_a_10_nm_film_percent": 26, "width_of_hyperbolic_range_eV": 0.0, "absorption_of_a_small_sphere_in_water_um2_per_um3": {"400 to 700 nm": 16, "700 to 1350 nm": 6.9}, "mean_interband_ε2_from_800_to_2500_nm": 23}, "structure": {"cell": {"a": 4.494, "c": 11.103}, "sites": [["Ba", "2g", 0, 0.5, 0.2498], ["Zn", "1a", 0, 0, 0], ["Zn", "1b", 0.5, 0.5, 0], ["Zn", "2g", 0, 0.5, 0.6299], ["Ga", "1c", 0.5, 0.5, 0.5], ["Al", "1d", 0, 0, 0.5], ["Al", "2g", 0, 0.5, 0.8761]], "relaxed_in": "r²SCAN", "starting_structure": "a calculated one from the Alexandria database"}, "ground_state": {"method": "r²SCAN", "program": "dft", "energy_above_hull_meV_per_atom": 59, "magnetic_order": "none"}, "notes_on_the_results": {"notes": ["The free electrons' plasma energy is 5.24 eV (5.6 across c and 4.5 along c). The plasmon is given for light polarised across c, where the crystal conducts best. With the transitions between bands, the lowest plasmon lies at 11.21 eV, where that polarisation's ε₁ rises through zero and ε₂, with the free electrons' part, is 0.51.", "For light polarised across c, the ε₂ of the transitions between bands is already over 1 at 0.3 eV, the lowest energy that is looked at, so no onset is given. A clear window, in which it stays under 1 just above the plasmon, is looked for only where the plasmon lies under 5 eV.", "At 633 nm, by axis, ε is −7.5 + 23i across c and 2.8 + 11i along c. Depending on the polarisation, it reflects 63% across c and 40% along c, a contrast of 23 points.", "The absorption of a small sphere of it in water has no strong, clear peak between 0.5 and 5 eV, but rises to 113 μm² per μm³ by 5 eV. The sphere's plasmon needs ε₁ near −3.5 and a small ε₂.", "From 1.82 eV to 2.90 eV, ε₁ is negative for one polarisation and positive for another, and that is the widest of several such stretches. But to count as hyperbolic it has to be larger in size than ε₂ in both, and no such range is 0.05 eV wide. Within that stretch it comes nearest at 2.00 eV, where ε is −8.0 + 22i across c and 3.1 + 12i along c."]}, "run_times": {"this_property": ["r²SCAN single point with independent-particle optics (10 atoms, 256 k-points, 128-point k-mesh for the optics, 121 bands, k·p interpolation between the k-points): 90 s on 4 vCPUs (AMD EPYC)."]}}